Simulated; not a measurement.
{"formula": "Sc3Ni7Ga2", "space_group": "R-3m", "property": "Bader charges", "method": {"name": "r²SCAN, with Bader's analysis of the density", "program": "our DFT code", "known_error": "In our tests on over 100 crystals, our DFT code's and VASP's mean charges of an element differed by 0.01 e in the median, and by about 0.3 e at most, in perchlorates, where our DFT code's match a calculation with all the electrons."}, "notes": ["Sites are numbered by element in the order of the structure's list, and are given only where an element's atoms differ by 0.05 e or more.", "A Bader charge is not an oxidation state: in a salt it's usually smaller, and in an alloy it also counts how the atoms share the space.", "Our own script averages the atoms' charges, and gives any maximum of the density on a bond between two like atoms of a non-metal or metalloid to those atoms.", "Electrons between the atoms, as in an electride, count as an atom's unless the density has a maximum there."], "structure": {"cell": {"a": 4.948, "c": 23.027}, "sites": [["Sc", "3a", 0, 0, 0], ["Sc", "6c", 0, 0, 0.1404], ["Ni", "3b", 0, 0, 0.5], ["Ni", "18h", 0.1658, 0.8342, 0.2491], ["Ga", "6c", 0, 0, 0.3335]], "relaxed_in": "r²SCAN", "starting_structure": "a calculated one from the Alexandria database"}, "values": {"mean_charges_e": {"Sc": 1.57, "Ni": -0.65, "Ga": -0.07}, "charges_of_unlike_sites_e": {"Ni1": -0.59, "Ni2": -0.66}, "mean_basin_volumes_Å3": {"Sc": 11.0, "Ni": 14.6, "Ga": 13.8}}, "ground_state": {"method": "r²SCAN", "program": "our DFT code", "energy_above_hull_meV_per_atom": 34, "magnetic_order": "none"}, "run_times": {"this_property": ["Our DFT code, r²SCAN single point with Bader charges (12 atoms, 675 k-points): 46 s on 4 vCPUs (AMD EPYC)."]}}